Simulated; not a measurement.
{"formula": "Ag2GeO3", "space_group": "P2_12_12_1", "property": "core-level shift in X-ray photoemission", "of": {"line": "O 1s", "reference": "IrO₂, in space group 136"}, "method": {"name": "r²SCAN without spin–orbit coupling, with a core electron taken out of one atom in a supercell of 48 atoms, and the valence electrons relaxed (ΔSCF). Our own script subtracts the reference crystal's result", "program": "VASP 6.6.1, with our DFT code and pydefect 0.10.1 for a charged supercell's images", "known_error": "In our tests on 16 lines of oxides with a gap, 11 shifts were 0.4 to 1.5 eV above the measured ones, by 1.1 on average, and the others, which were Ti's and those of the narrow-gap Bi₂O₂Se, were up to 0.8 below them."}, "notes": ["The hole leaves the supercell charged. The screening part includes a correction of +0.42 eV for its periodic images, with the electrons' permittivity of 5.1 to 5.7 that our DFT code gives in r²SCAN.", "Counted from the valence band's top, as the known error's measurements of such crystals are too, a shift tells as much of that top as of the atom's charge. Counted from the Fermi level, as most spectra are, the line would lie higher by up to that top's real distance from the conduction band. The top is r²SCAN's, whose error differs between kinds of state, so a small shift between two crystals with unlike tops may be the functional's.", "The sites of O are numbered as the structure lists them, and a value without a site is the mean over its atoms.", "A positive shift is a higher binding energy than the reference's. The initial-state part is from the level's depth in the ground state, and the screening part is positive where the hole is screened less well than in the reference. Satellites, vibrations and surfaces are left out.", "The level's depth is from the crystal's own cell, and the screening part from two runs of the supercell with the same settings, with the hole and without. There the hole's atom is a species of its own, and the others may have softer PAW files.", "The reference was calculated at its measured structure.", "The remaining notes are on the crystal's structure and ground state.", "r²SCAN puts Cu's and Ag's filled d levels too high, so such a compound's gap is typically 0.8 to 1.5 eV too narrow, and can close."], "values": {"binding_energy_from_the_valence_band_top_eV": 529.76, "binding_energy_shift_eV": -0.24, "initial_state_part_eV": -1.45, "screening_part_eV": 1.22, "binding_energy_from_the_valence_band_top_by_site_eV": {"O1": 529.29, "O2": 529.62, "O3": 530.38}, "binding_energy_shift_by_site_eV": {"O1": -0.71, "O2": -0.38, "O3": 0.38}, "initial_state_part_by_site_eV": {"O1": -1.82, "O2": -1.39, "O3": -1.15}, "screening_part_by_site_eV": {"O1": 1.11, "O2": 1.01, "O3": 1.53}, "counted_from": "the valence band's top", "reference_counted_from": "the Fermi level"}, "structure": {"cell": {"a": 4.655, "b": 6.985, "c": 10.569}, "sites": [["Ag", "4a", 0.0174, 0.1039, 0.2729], ["Ag", "4a", 0.0905, 0.1292, 0.6245], ["Ge", "4a", 0.019, 0.6319, 0.5646], ["O", "4a", 0.1516, 0.9154, 0.959], ["O", "4a", 0.1945, 0.6436, 0.7107], ["O", "4a", 0.2279, 0.3282, 0.9404]], "relaxed_in": "r²SCAN", "starting_structure": "a calculated one from the Materials Project"}, "ground_state": {"method": "r²SCAN", "program": "our DFT code", "energy_above_hull_meV_per_atom": 15, "magnetic_order": "none"}, "run_times": {"this_property": ["Our DFT code, r²SCAN DFPT permittivity and Born charges with their ground state (24 atoms, 108 k-points, 500-point k-mesh for the density and further k-points of its own for the field's response): 5.3 min on 16 vCPUs (AMD EPYC).", "pydefect, image-charge correction: 1 s on 4 vCPUs (AMD EPYC).", "Its runs, timed or not, include those on its reference."]}}